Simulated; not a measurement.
{"formula": "Y4RhIr2", "space_group": "R-3m", "property": "electric field gradients and quadrupole couplings", "method": {"name": "r²SCAN", "program": "dft", "known_error": "These runs use's own PAW data, which differ from the ground state's."}, "notes": ["The gradients are for atoms at rest. Vzz is the tensor's principal value of largest size. A coupling is the size of eQVzz/h, for the isotope's tabulated quadrupole moment Q (Stone, IAEA, INDC(NDS)-0833, 2021). A site's number counts its element's sites in the structure's order.", "Spin–orbit coupling is left out, which can move the gradients at and beside Ir. In our tests it moved some heavy elements' by next to nothing, and Bi's in Bi₂Se₃ by over half."], "caution": "Some of these results are doubtful; see the notes after them.", "values": {"sites": {"Y1": {"Vzz_1e21_V_per_m2": -4.28, "asymmetry": 0.0}, "Y2": {"Vzz_1e21_V_per_m2": 3.79, "asymmetry": 0.0}, "Rh": {"Vzz_1e21_V_per_m2": -0.6, "asymmetry": 0.0}, "Ir": {"Vzz_1e21_V_per_m2": -0.9, "asymmetry": 0.0, "Vzz_axis": "along c (towards a neighbouring Y)", "isotope": "191Ir", "quadrupole_coupling_size_MHz": 17.7, "highest_NQR_line_MHz": 8.87}}}, "structure": {"cell": {"a": 4.802, "c": 23.571}, "sites": [["Y", "6c", 0, 0, 0.1257], ["Y", "6c", 0, 0, 0.3763], ["Rh", "3a", 0, 0, 0], ["Ir", "6c", 0, 0, 0.2503]], "relaxed_in": "r²SCAN", "starting_structure": "a calculated one from the Alexandria database"}, "ground_state": {"method": "r²SCAN", "program": "dft", "energy_above_hull_meV_per_atom": 0, "magnetic_order": "none"}, "notes_on_the_results": {"notes": ["At Ir, a coarser mesh of k-points changes the gradient by 13%.", "By Löwdin's projections in the DFT code, Ir's d orbitals hold 8.18 electrons, and dxy + dx²−y² − (dxz + dyz)/2 − dz² is 0.00, with z along the axis of Vzz. These counts move charge from anions to cations, so they compare only between sites with like neighbours, and to about 0.03 electron. A positive imbalance makes Vzz more positive, but uneven p orbitals, which aren't counted, often outweigh it.", "The gradient at Ir is less sure than the known error says.", "At Y1, Y2 and Rh, a coarser mesh of k-points may change the gradient by up to a quarter, or by 0.04 × 10²¹ V/m² where it is small."]}, "run_times": {"this_property": ["r²SCAN single point with electric field gradients (7 atoms, 2,916 k-points): 2.0 min on 4 vCPUs (Intel Xeon).", "r²SCAN single point with electric field gradients on a coarser k-mesh as a check (7 atoms, 1,323 k-points): 28 s on 4 vCPUs (Intel Xeon).", "r²SCAN single point (7 atoms, 500 k-points): 15 s on 4 vCPUs (AMD EPYC).", "Together these used 11 vCPU-minutes."]}}